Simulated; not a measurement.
{"formula": "AuScTe2", "space_group": "P-42_1m", "property": "lattice thermal conductivity", "of": {"temperature_K": 600}, "method": {"name": "the phonons' Boltzmann equation by relaxation times, with three-phonon and isotope scattering, and wave-like tunnelling between branches, on forces from r²SCAN+rVV10", "program": "The DFT code and phono3py 4.13, with our own scripts for the force constants", "known_error": "In our tests near 300 K, some in PBEsol, crystals that were too anharmonic for this method or had imaginary modes came out at 0.3 to 4 times the measured value."}, "notes": ["The crystal is taken as perfectly ordered, and any mixing of its elements on one kind of site, as in a solid solution, would usually lower the conductivity, and greatly if their masses differ widely.", "The values leave out spin–orbit coupling.", "The remaining notes are on the crystal's structure and ground state.", "The ground state's two gaps alone don't show whether spin–orbit coupling has inverted the bands.", "Without spin–orbit coupling, a narrow gap in r²SCAN+rVV10 of a compound of Sb, Te, Hg or Tl can be too wide as well as too narrow.", "With spin–orbit coupling a gap in r²SCAN+rVV10 is usually too narrow, unless the bands are inverted, so it needn't be nearer the real one than the gap without."], "caution": "Some of these results are doubtful; see the notes after them.", "structure": {"cell": {"a": 6.575, "c": 4.742}, "sites": [["Au", "2a", 0, 0, 0], ["Sc", "2c", 0, 0.5, 0.1677], ["Te", "4e", 0.1998, 0.6998, 0.6944]], "relaxed_in": "r²SCAN+rVV10", "starting_structure": "a calculated one from the Alexandria database"}, "values": {"conductivity_W_per_m_K": null}, "ground_state": {"method": "r²SCAN+rVV10", "program": "dft", "energy_above_hull_meV_per_atom": 61, "magnetic_order": "none"}, "notes_on_the_results": {"notes": ["The conductivity isn't settled, since the fitted force constants give imaginary phonons, among them one of 6i cm⁻¹ at Z (in the Brillouin zone of P-42_1m), with 57% of its kinetic energy on Au and 34% on Te, which may be the fit's error or a real instability.", "With the imaginary modes simply left out, phono3py gives 0.31 W/(m K) at 600 K, as a mean over directions, with principal values from 0.27 to 0.33. That is by relaxation times and tunnelling, and without four-phonon scattering. It may be far off, and counts as no value. In our test in DFT, five real crystals with modes of up to 110i cm⁻¹ came out at 0.3 to 1.9 times their measured conductivities.", "Its harmonic spectrum, by frozen waves, leaves it unsettled whether any mode is imaginary. The lowest came out at 3i cm⁻¹ at Z."]}, "run_times": {"this_property": ["Drawing of randomly displaced supercells: 1 s on 4 vCPUs (AMD EPYC).", "r²SCAN+rVV10 single point, 144 runs: from 14 s (32 atoms, 18 k-points) to 53 s (40 atoms, 48 k-points) on 16 vCPUs (AMD EPYC), summing to 61 min.", "r²SCAN DFPT permittivity and Born charges with their ground state (8 atoms, 180 k-points, further k-points of its own for the field's response): 48 s on 16 vCPUs (AMD EPYC).", "phono3py, harmonic phonons, after a fit of force constants to given forces (8 atoms, 1,573 q-points): 30 s on 16 vCPUs (AMD EPYC).", "phono3py, phonon Boltzmann transport by relaxation times with three-phonon scattering, after a fit of force constants to given forces (8 atoms, 1,573 q-points): 2.5 min on 16 vCPUs (AMD EPYC).", "Together these used 17 vCPU-hours."]}}